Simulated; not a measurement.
{"series": "Light impurities in NbSi₂, between the sites", "what_changes": "the guest", "about": "These values are gathered from the members' own records, and the series may have further members that aren't given here. A pair of members is compared in the methods that have both. The methods disagree on it if two put it in opposite orders, each by more than any stated margin, and it's otherwise too close to tell if one is within that margin. Signs are counted likewise. A percentage is null where the mean size is within the margin. Agreement between methods doesn't show that they're right.", "quantities": [{"quantity": "the static solution energy from the guest's element, in eV", "methods_and_checks": ["Calculated in VASP, in an ideal crystal, at r²SCAN's structures, which began from learned potentials' searches. The other methods are single points. We found no sound measurement for this sort of guest and host, so these values are unchecked."], "members": [{"member": "H", "note": "The guest's element is taken as H₂ gas.", "r²SCAN": 0.78, "r²SCAN+rVV10": 0.75, "PBEsol": 0.58, "RPBE": 0.89}, {"member": "He", "note": "The guest's element is taken as He gas.", "r²SCAN": 4.71, "r²SCAN+rVV10": 4.72, "PBEsol": 4.47, "RPBE": 4.68}, {"member": "B", "note": "The guest's element is taken as α-rhombohedral B.", "r²SCAN": 0.94, "r²SCAN+rVV10": 0.94, "PBEsol": 0.97, "RPBE": 1.0}, {"member": "C", "note": "The guest's element is taken as diamond, which is not its standard state.", "r²SCAN": 2.78, "r²SCAN+rVV10": 2.78, "PBEsol": 2.78, "RPBE": 2.78}, {"member": "N", "note": "The guest's element is taken as N₂ gas.", "r²SCAN": 1.48, "r²SCAN+rVV10": 1.39, "PBEsol": 1.4, "RPBE": 1.93}, {"member": "O", "note": "The guest's element is taken as O₂ gas.", "r²SCAN": -0.4, "r²SCAN+rVV10": -0.5, "PBEsol": -0.36, "RPBE": 0.14}, {"member": "P", "note": "The guest's element is taken as P₂ gas, which is not its standard state.", "r²SCAN": 2.03, "r²SCAN+rVV10": 1.88, "PBEsol": 1.82, "RPBE": 2.38}, {"member": "S", "note": "The guest's element is taken as S₂ gas, which is not its standard state. In its lowest form the guest has taken a host atom's site, and pushed that atom out. In the lowest interstitial at least one of the host's atoms has left its own site, which may take a high barrier. The values assume that such an atom stays near, though it may go off altogether and leave the guest with a vacancy. By the quicker settings, the guest in the undisturbed crystal lies about 0.5 eV higher, and would have a higher solution energy, a stronger binding to vacancies and perhaps a lower barrier, by up to that much. Its own record lists a doubt.", "r²SCAN": 3.21, "r²SCAN+rVV10": 3.06, "PBEsol": 2.96, "RPBE": 3.51}, {"member": "Cl", "note": "The guest's element is taken as Cl₂ gas. In its lowest form the guest has taken a host atom's site, and pushed that atom out. In the lowest interstitial at least one of the host's atoms has left its own site, which may take a high barrier. The values assume that such an atom stays near, though it may go off altogether and leave the guest with a vacancy. Its own record lists a doubt.", "r²SCAN": 5.39, "r²SCAN+rVV10": 5.27, "PBEsol": 5.37, "RPBE": 5.75}, {"member": "Ar", "note": "The guest's element is taken as Ar gas. In its lowest form the guest has taken a host atom's site, and pushed that atom out. In the lowest interstitial at least one of the host's atoms has left its own site, which may take a high barrier. The values assume that such an atom stays near, though it may go off altogether and leave the guest with a vacancy. Its own record lists a doubt.", "r²SCAN": 10.58, "r²SCAN+rVV10": 10.49, "PBEsol": 10.32, "RPBE": 10.75}], "agreement": {"margin": 0.03, "all methods": {"on_each_member's_sign": {"agree": 9, "disagree": 1}, "on_each_pair's_order": {"agree": 45, "disagree": 0}}, "r²SCAN+rVV10 against r²SCAN": {"on_each_member's_sign": {"agree": 10, "disagree": 0}, "on_each_pair's_order": {"agree": 45, "disagree": 0}, "mean_difference": -0.072, "mean_absolute_difference_as_percent_of_the_mean_size": 2.3, "mean_absolute_difference_in_changes_between_members_as_percent_of_their_mean_size": 2.1}, "PBEsol against r²SCAN": {"on_each_member's_sign": {"agree": 10, "disagree": 0}, "on_each_pair's_order": {"agree": 45, "disagree": 0}, "mean_difference": -0.119, "mean_absolute_difference_as_percent_of_the_mean_size": 4.1, "mean_absolute_difference_in_changes_between_members_as_percent_of_their_mean_size": 4.2}, "RPBE against r²SCAN": {"on_each_member's_sign": {"agree": 9, "disagree": 1}, "on_each_pair's_order": {"agree": 45, "disagree": 0}, "mean_difference": 0.231, "mean_absolute_difference_as_percent_of_the_mean_size": 7.3, "mean_absolute_difference_in_changes_between_members_as_percent_of_their_mean_size": 6.8}}}, {"quantity": "the static migration barrier in the easiest direction, in eV", "methods_and_checks": [{"for": ["H"], "about": "Calculated in VASP, in an ideal crystal, at r²SCAN's structures, which began from learned potentials' searches. The other methods are single points. A check against measurements of hydrogen in compounds had too few cases for a verdict."}, {"for": ["He", "P", "S", "Cl", "Ar"], "about": "Calculated in VASP, in an ideal crystal, at r²SCAN's structures, which began from learned potentials' searches. The other methods are single points. We found no sound measurement for this sort of guest and host, so these values are unchecked."}, {"for": ["B", "C", "N", "O"], "about": "Calculated in VASP, in an ideal crystal, at r²SCAN's structures, which began from learned potentials' searches. The other methods are single points. A check against measurements of B, C, N or O in compounds had too few cases for a verdict."}], "members": [{"member": "H", "r²SCAN": 0.44, "r²SCAN+rVV10": 0.45, "PBEsol": 0.49, "RPBE": 0.43}, {"member": "He", "note": "With vacancies in equilibrium, r²SCAN has at most about 10^-5 of the guests as interstitials at 400 °C. Its own record lists a doubt.", "r²SCAN": 0.15, "r²SCAN+rVV10": 0.13, "PBEsol": 0.19, "RPBE": 0.23}, {"member": "B", "r²SCAN": 2.24, "r²SCAN+rVV10": 2.25, "PBEsol": 2.19, "RPBE": 2.04}, {"member": "C", "r²SCAN": 1.1, "r²SCAN+rVV10": 1.11, "PBEsol": 0.95, "RPBE": 0.86}, {"member": "N", "r²SCAN": 1.18, "r²SCAN+rVV10": 1.18, "PBEsol": 0.93, "RPBE": 0.91}, {"member": "O", "r²SCAN": 0.55, "r²SCAN+rVV10": 0.55, "PBEsol": 0.4, "RPBE": 0.38}, {"member": "P", "note": "With vacancies in equilibrium, r²SCAN has at most about 10^-24 of the guests as interstitials at 400 °C. Its own record lists a doubt.", "r²SCAN": 0.81, "r²SCAN+rVV10": 0.79, "PBEsol": 0.66, "RPBE": 0.65}, {"member": "S", "note": "In its lowest form the guest has taken a host atom's site, and pushed that atom out. In the lowest interstitial at least one of the host's atoms has left its own site, which may take a high barrier. The values assume that such an atom stays near, though it may go off altogether and leave the guest with a vacancy. By the quicker settings, the guest in the undisturbed crystal lies about 0.5 eV higher, and would have a higher solution energy, a stronger binding to vacancies and perhaps a lower barrier, by up to that much. With vacancies in equilibrium, r²SCAN has at most about 10^-24 of the guests as interstitials at 400 °C. Its own record lists a doubt.", "r²SCAN": 0.92, "r²SCAN+rVV10": 0.9, "PBEsol": 0.71, "RPBE": 0.74}, {"member": "Cl", "note": "In its lowest form the guest has taken a host atom's site, and pushed that atom out. In the lowest interstitial at least one of the host's atoms has left its own site, which may take a high barrier. The values assume that such an atom stays near, though it may go off altogether and leave the guest with a vacancy. With vacancies in equilibrium, r²SCAN has at most about 10^-23 of the guests as interstitials at 400 °C. Its own record lists a doubt.", "r²SCAN": 0.87, "r²SCAN+rVV10": 0.85, "PBEsol": 0.61, "RPBE": 0.67}, {"member": "Ar", "note": "In its lowest form the guest has taken a host atom's site, and pushed that atom out. In the lowest interstitial at least one of the host's atoms has left its own site, which may take a high barrier. The values assume that such an atom stays near, though it may go off altogether and leave the guest with a vacancy. With vacancies in equilibrium, r²SCAN has at most about 10^-21 of the guests as interstitials at 400 °C. Its own record lists a doubt.", "r²SCAN": 0.79, "r²SCAN+rVV10": 0.8, "PBEsol": 0.82, "RPBE": 0.71}], "agreement": {"margin": 0.03, "all methods": {"on_each_member's_sign": {"agree": 10, "disagree": 0}, "on_each_pair's_order": {"agree": 39, "disagree": 4, "too_close_to_tell": 2}}, "r²SCAN+rVV10 against r²SCAN": {"on_each_member's_sign": {"agree": 10, "disagree": 0}, "on_each_pair's_order": {"agree": 44, "disagree": 0, "too_close_to_tell": 1}, "mean_difference": -0.004, "mean_absolute_difference_as_percent_of_the_mean_size": 1.3, "mean_absolute_difference_in_changes_between_members_as_percent_of_their_mean_size": 2.6}, "PBEsol against r²SCAN": {"on_each_member's_sign": {"agree": 10, "disagree": 0}, "on_each_pair's_order": {"agree": 39, "disagree": 4, "too_close_to_tell": 2}, "mean_difference": -0.11, "mean_absolute_difference_as_percent_of_the_mean_size": 14.8, "mean_absolute_difference_in_changes_between_members_as_percent_of_their_mean_size": 23.2}, "RPBE against r²SCAN": {"on_each_member's_sign": {"agree": 10, "disagree": 0}, "on_each_pair's_order": {"agree": 40, "disagree": 2, "too_close_to_tell": 3}, "mean_difference": -0.143, "mean_absolute_difference_as_percent_of_the_mean_size": 17.6, "mean_absolute_difference_in_changes_between_members_as_percent_of_their_mean_size": 20.2}}}, {"quantity": "log₁₀ of a lone interstitial's diffusivity in m²/s, in the fastest direction at 400 °C, by transition-state theory with the guest's own vibrations", "methods_and_checks": [{"for": ["H"], "about": "Calculated in VASP, in an ideal crystal, at r²SCAN's structures, which began from learned potentials' searches. The other methods are single points. A check against measurements of hydrogen in compounds had too few cases for a verdict."}, {"for": ["He", "P", "S", "Cl", "Ar"], "about": "Calculated in VASP, in an ideal crystal, at r²SCAN's structures, which began from learned potentials' searches. The other methods are single points. We found no sound measurement for this sort of guest and host, so these values are unchecked."}, {"for": ["B", "C", "N", "O"], "about": "Calculated in VASP, in an ideal crystal, at r²SCAN's structures, which began from learned potentials' searches. The other methods are single points. A check against measurements of B, C, N or O in compounds had too few cases for a verdict."}], "members": [{"member": "H", "r²SCAN": -9.5, "r²SCAN+rVV10": -9.6, "PBEsol": -9.7, "RPBE": -9.4}, {"member": "He", "note": "With vacancies in equilibrium, r²SCAN has at most about 10^-5 of the guests as interstitials at 400 °C. Its own record lists a doubt.", "r²SCAN": -7.9, "r²SCAN+rVV10": -7.8, "PBEsol": -7.7, "RPBE": -7.9}, {"member": "B", "r²SCAN": -22.4, "r²SCAN+rVV10": -22.5, "PBEsol": -22.0, "RPBE": -20.9}, {"member": "C", "r²SCAN": -14.6, "r²SCAN+rVV10": -14.6, "PBEsol": -13.5, "RPBE": -12.8}, {"member": "N", "r²SCAN": -14.8, "r²SCAN+rVV10": -14.8, "PBEsol": -13.0, "RPBE": -12.9}, {"member": "O", "r²SCAN": -11.0, "r²SCAN+rVV10": -11.1, "PBEsol": -10.3, "RPBE": -10.0}, {"member": "P", "note": "With vacancies in equilibrium, r²SCAN has at most about 10^-24 of the guests as interstitials at 400 °C. Its own record lists a doubt.", "r²SCAN": -12.6, "r²SCAN+rVV10": -12.5, "PBEsol": -11.3, "RPBE": -11.3}, {"member": "S", "note": "In its lowest form the guest has taken a host atom's site, and pushed that atom out. In the lowest interstitial at least one of the host's atoms has left its own site, which may take a high barrier. The values assume that such an atom stays near, though it may go off altogether and leave the guest with a vacancy. By the quicker settings, the guest in the undisturbed crystal lies about 0.5 eV higher, and would have a higher solution energy, a stronger binding to vacancies and perhaps a lower barrier, by up to that much. With vacancies in equilibrium, r²SCAN has at most about 10^-24 of the guests as interstitials at 400 °C. Its own record lists a doubt.", "r²SCAN": -14.0, "r²SCAN+rVV10": -13.8, "PBEsol": -12.2, "RPBE": -12.5}, {"member": "Cl", "note": "In its lowest form the guest has taken a host atom's site, and pushed that atom out. In the lowest interstitial at least one of the host's atoms has left its own site, which may take a high barrier. The values assume that such an atom stays near, though it may go off altogether and leave the guest with a vacancy. With vacancies in equilibrium, r²SCAN has at most about 10^-23 of the guests as interstitials at 400 °C. Its own record lists a doubt.", "r²SCAN": -14.0, "r²SCAN+rVV10": -13.8, "PBEsol": -12.2, "RPBE": -12.5}, {"member": "Ar", "note": "In its lowest form the guest has taken a host atom's site, and pushed that atom out. In the lowest interstitial at least one of the host's atoms has left its own site, which may take a high barrier. The values assume that such an atom stays near, though it may go off altogether and leave the guest with a vacancy. With vacancies in equilibrium, r²SCAN has at most about 10^-21 of the guests as interstitials at 400 °C. Its own record lists a doubt.", "r²SCAN": -13.6, "r²SCAN+rVV10": -13.6, "PBEsol": -13.3, "RPBE": -13.0}], "agreement": {"margin": 0.3, "all methods": {"on_each_member's_sign": {"agree": 10, "disagree": 0}, "on_each_pair's_order": {"agree": 37, "disagree": 2, "too_close_to_tell": 6}}, "r²SCAN+rVV10 against r²SCAN": {"on_each_member's_sign": {"agree": 10, "disagree": 0}, "on_each_pair's_order": {"agree": 41, "disagree": 0, "too_close_to_tell": 4}, "mean_difference": 0.03, "mean_absolute_difference_as_percent_of_the_mean_size": 0.7, "mean_absolute_difference_in_changes_between_members_as_percent_of_their_mean_size": 3.2}, "PBEsol against r²SCAN": {"on_each_member's_sign": {"agree": 10, "disagree": 0}, "on_each_pair's_order": {"agree": 39, "disagree": 2, "too_close_to_tell": 4}, "mean_difference": 0.92, "mean_absolute_difference_as_percent_of_the_mean_size": 7.1, "mean_absolute_difference_in_changes_between_members_as_percent_of_their_mean_size": 20.9}, "RPBE against r²SCAN": {"on_each_member's_sign": {"agree": 10, "disagree": 0}, "on_each_pair's_order": {"agree": 37, "disagree": 2, "too_close_to_tell": 6}, "mean_difference": 1.12, "mean_absolute_difference_as_percent_of_the_mean_size": 8.3, "mean_absolute_difference_in_changes_between_members_as_percent_of_their_mean_size": 18.5}}}]}